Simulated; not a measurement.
{"formula": "MnIn2GaO6", "space_group": "P1", "property": "electronic permittivity and Born charges", "method": {"name": "HSE06 perturbation theory, with the ions held, on the structure from r²SCAN+U (U = 1.7 eV on Mn), in its magnetic order", "program": "dft", "known_error": "In our tests of HSE06 on 15 magnetic insulators, beside four in which it gave no value or didn't finish, the electronic permittivity was typically 6% from the measured one, and no crystal's mean error was much over 10%, except in two compounds of Eu, whose values were 20 and 51% too high."}, "notes": ["The indices and the reflectance, at normal incidence, hold well below the gap and above the vibrations, and the polarisability is by Clausius and Mossotti's relation. A single permittivity is a mean over directions, and the single index and the reflectance follow from the mean electronic permittivity. The principal indices are listed lowest first, and the birefringence is their spread.", "Tensors have x along a and y in the plane of a and b, and a Born tensor is that of the atom at its site's listed position, with a row for each direction of the field. An element's sites are numbered in the structure's order.", "The structure's stability wasn't tested in HSE06.", "The remaining notes are on the crystal's structure and ground state.", "In our tests on oxides, the gap in r²SCAN with a U missed measured ones by 0.5 eV on average, and was about as often too wide as too narrow.", "r²SCAN+U can choose the wrong magnetic order, or give one to a crystal that really has none."], "caution": "Some of these results are doubtful; see the notes after them.", "values": {"electronic_permittivity": 4.52, "refractive_index": 2.13, "principal_refractive_indices": [2.037, 2.146, 2.191], "birefringence": 0.154, "reflectance_below_the_gap": 0.13, "electronic_polarisability_Å3_per_formula_unit": 14.5, "electronic_permittivity_tensor": [[4.69, 0.18, -0.14], [0.18, 4.47, 0.19], [-0.14, 0.19, 4.39]], "born_charges_e": [{"site": "Mn", "mean": 3.31, "tensor": [[3.51, 0.25, -0.18], [0.37, 3.17, 0.31], [-0.23, 0.33, 3.24]]}, {"site": "In1", "mean": 3.44, "tensor": [[3.34, 0.1, -0.07], [0.03, 3.49, 0.17], [-0.07, -0.04, 3.49]]}, {"site": "In2", "mean": 3.38, "tensor": [[3.56, 0.15, 0.01], [-0.08, 3.49, -0.16], [-0.08, 0.06, 3.07]]}, {"site": "Ga", "mean": 3.57, "tensor": [[3.72, -0.2, -0.1], [0.17, 3.36, 0.22], [0.12, 0.17, 3.64]]}, {"site": "O1", "mean": -2.29, "tensor": [[-2.14, -0.21, -0.59], [-0.28, -2.38, -0.15], [-0.74, -0.05, -2.35]]}, {"site": "O2", "mean": -2.32, "tensor": [[-2.7, 0.22, 0.8], [0.12, -2.05, 0.15], [0.87, 0.21, -2.2]]}, {"site": "O3", "mean": -2.23, "tensor": [[-2.15, 0.07, 0.37], [0.01, -2.38, 0.21], [0.47, 0.26, -2.17]]}, {"site": "O4", "mean": -2.28, "tensor": [[-2.22, -0.05, -0.26], [-0.1, -2.34, 0.27], [-0.4, 0.25, -2.28]]}, {"site": "O5", "mean": -2.27, "tensor": [[-2.54, 0.13, 0.41], [0.12, -1.98, -0.39], [0.39, -0.45, -2.3]]}, {"site": "O6", "mean": -2.31, "tensor": [[-2.39, -0.45, -0.37], [-0.36, -2.38, -0.6], [-0.33, -0.73, -2.15]]}]}, "structure": {"cell": {"a": 5.204, "b": 5.278, "c": 5.481, "alpha": 62.02, "beta": 89.69, "gamma": 61.61}, "sites": [["Mn", "1a", 0, 0, 0], ["In", "1a", 0.2127, 0.5654, 0.6409], ["In", "1a", 0.7158, 0.563, 0.1394], ["Ga", "1a", 0.4979, 0.9966, 0.4933], ["O", "1a", 0.1308, 0.0841, 0.2827], ["O", "1a", 0.2781, 0.0815, 0.7964], ["O", "1a", 0.402, 0.4488, 0.3183], ["O", "1a", 0.6161, 0.5213, 0.776], ["O", "1a", 0.7864, 0.837, 0.2881], ["O", "1a", 0.8882, 0.8326, 0.8006]], "relaxed_in": "r²SCAN+U (U = 1.7 eV on Mn)", "starting_structure": "a calculated one from the Alexandria database"}, "ground_state": {"method": "r²SCAN+U", "program": "dft", "energy_above_hull_meV_per_atom": 57, "magnetic_order": "antiferromagnetic", "kind_of_order_is_decided_in_this_method": false}, "notes_on_the_results": {"notes": ["Those differ slightly, which adds to the error of any difference between the runs, and can by itself fail a check.", "The field's k-mesh was a little too coarse. So HSE06's response is corrected by half of the change that PBEsol+U shows from that mesh to a converged one, since HSE06's electronic permittivity changed by about that share in our tests. Uncorrected, the mean electronic permittivity is 4.46.", "The remaining notes are on the crystal's structure and ground state.", "The magnetic order is undecided, since the lowest states are too close to rank with confidence.", "The gap depends on the order: in r²SCAN+U and on the same k-points, another state, with a net moment of 4.0 μB per formula unit, has a gap that is 0.30 eV narrower."]}, "run_times": {"this_property": ["HSE06 single point (20 atoms, 24 k-points, spin-polarised): 7.2 min on 16 vCPUs (Intel Xeon).", "HSE06 DFPT permittivity and Born charges with their ground state (20 atoms, 24 k-points, spin-polarised): 26 min on 32 vCPUs (Intel Xeon).", "PBEsol+U single point, 4 runs (20 atoms, spin-polarised): from 18 s (24 k-points, light settings) to 36 s (48 k-points) on 4 vCPUs (Intel Xeon), summing to 1.7 min.", "PBEsol+U single point (20 atoms, 168 k-points, spin-polarised): 25 s on 16 vCPUs (AMD EPYC).", "PBEsol+U search for the lowest filling of the orbitals, 2 runs (20 atoms, 12 k-points, spin-polarised, light settings): 14 to 18 s each on 4 vCPUs (Intel Xeon).", "PBEsol+U single point with band energies, 2 runs (20 atoms, 168 k-points, spin-polarised): 30 s (bands at 133 k-points) and 53 s (bands at 22 k-points) on 16 vCPUs.", "PBEsol+U DFPT permittivity and Born charges with their ground state (20 atoms, 24 k-points, spin-polarised): 2.6 min on 16 vCPUs (Intel Xeon).", "PBEsol+U DFPT permittivity and Born charges with their ground state (20 atoms, 108 k-points, further k-points of its own for the field's response, spin-polarised): 4.8 min on 16 vCPUs (Intel Xeon).", "Together these used 19 vCPU-hours."]}}